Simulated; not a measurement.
{"formula": "Y5Ge4", "space_group": "Cmce", "property": "phonon spectrum", "method": {"name": "harmonic phonons by finite displacements in r²SCAN", "program": "The DFT code for the forces and phonopy 4.13 for the interpolation, with our own scripts for the force constants and sums", "known_error": "In our tests on crystals that r²SCAN makes metals without moments, the entropy at 298 K was typically 2% from the measured one and at worst 13% too low (13 crystals), the highest optical frequency at Γ, without any longitudinal shift, typically 4% and at worst 14% (14), and the zone's boundary wasn't tested."}, "notes": ["The force constants are from frozen waves at 6 distinct wavevectors, on a superlattice that is at least 15 Å across. The softest waves were calculated again with more k-points.", "The electrons are smeared by 0.15 eV, which weakens any anomaly that comes from the Fermi surface.", "The sums over the modes are given whether or not the crystal survives to each temperature, and leave out anharmonicity, thermal expansion and the electrons' part.", "The k-points can move a metal's low modes far: in our tests a denser mesh raised one by half in one metal, and made a large imaginary one real in another.", "An instability that the Fermi surface causes between the calculated wavevectors could be missed, as could a weak one to a uniform strain.", "The Debye temperature is that of a Debye spectrum with the same mean frequency, and can lie far from the usual one, which rests on the sound waves.", "The dispersion's lines are in the reciprocal axes of the conventional cell, and run from Γ up to the wave that doubles the primitive cell. A point with * is interpolated, which is least sure for the lowest branches, and can make a real mode imaginary.", "Wavevectors q are in the reciprocal axes of the conventional cell."], "caution": "Some of these results are doubtful; see the notes after them.", "values": {"has_imaginary_modes": null, "highest_frequency_cm-1": 195, "optical_frequencies_at_gamma_cm-1": [70, 74, 91, 101, 102, 105, 106, 106, 107, 108, 117, 119, 120, 122, 124, 124, 124, 126, 129, 130, 133, 135, 135, 137, 143, 145, 150, 152, 155, 156, 157, 158, 159, 161, 161, 167, 168, 170, 172, 172, 173, 173, 174, 179, 180, 180, 180, 183, 185, 187, 195], "frequencies_at_zone_boundary_cm-1": {"q = (1, 0, 0)": [11, 54, 78, 79, 80, 83, 87, 97, 102, 103, 106, 108, 110, 111, 112, 112, 113, 122, 123, 126, 128, 130, 133, 134, 134, 134, 138, 140, 144, 147, 151, 152, 156, 156, 157, 162, 162, 165, 165, 165, 168, 168, 170, 172, 176, 177, 182, 186, 186, 186, 187, 188, 188, 191], "q = (0, 0, 1/2)": [41, 41, 60, 60, 79, 79, 87, 87, 101, 101, 110, 110, 112, 112, 115, 115, 117, 117, 120, 120, 124, 124, 132, 132, 137, 137, 139, 139, 145, 145, 148, 148, 155, 155, 160, 160, 162, 162, 167, 167, 174, 174, 175, 175, 177, 177, 177, 177, 180, 180, 181, 181, 189, 189], "q = (1, 0, 1/2)": [48, 48, 79, 79, 84, 84, 87, 87, 103, 103, 107, 107, 110, 110, 120, 120, 120, 120, 121, 121, 129, 129, 131, 131, 132, 132, 136, 136, 140, 140, 148, 148, 151, 151, 152, 152, 161, 161, 166, 166, 170, 170, 171, 171, 179, 179, 180, 180, 180, 180, 187, 187, 193, 193], "q = (1/2, 1/2, 0)": [49, 49, 57, 57, 88, 88, 98, 98, 100, 100, 103, 103, 110, 110, 116, 116, 119, 119, 119, 119, 123, 123, 132, 132, 136, 136, 140, 140, 146, 146, 148, 148, 148, 148, 160, 160, 161, 161, 165, 165, 169, 169, 174, 174, 177, 177, 180, 180, 181, 181, 188, 188, 190, 190], "q = (1/2, 1/2, 1/2)": [72, 72, 76, 76, 87, 87, 90, 90, 93, 93, 105, 105, 107, 107, 111, 111, 119, 119, 127, 127, 131, 131, 131, 131, 139, 139, 143, 143, 148, 148, 150, 150, 150, 150, 156, 156, 164, 164, 165, 165, 170, 170, 171, 171, 174, 174, 177, 177, 182, 182, 186, 186, 189, 189]}, "dispersion_cm-1": {"(ζ, 0, 0)": {"ζ = 0": [0, 0, 0, 70, 74, 91, 101, 102, 105, 106, 106, 107, 108, 117, 119, 120, 122, 124, 124, 124, 126, 129, 130, 133, 135, 135, 137, 143, 145, 150, 152, 155, 156, 157, 158, 159, 161, 161, 167, 168, 170, 172, 172, 173, 173, 174, 179, 180, 180, 180, 183, 185, 187, 195], "ζ = 1/2*": [14, 34, 56, 71, 77, 91, 93, 95, 99, 104, 106, 107, 111, 113, 115, 118, 122, 125, 125, 125, 127, 130, 132, 132, 133, 136, 139, 144, 147, 151, 151, 155, 156, 156, 156, 157, 162, 163, 163, 166, 169, 170, 171, 171, 175, 175, 176, 183, 186, 186, 187, 187, 188, 192], "ζ = 1": [11, 54, 78, 79, 80, 83, 87, 97, 102, 103, 106, 108, 110, 111, 112, 112, 113, 122, 123, 126, 128, 130, 133, 134, 134, 134, 138, 140, 144, 147, 151, 152, 156, 156, 157, 162, 162, 165, 165, 165, 168, 168, 170, 172, 176, 177, 182, 186, 186, 186, 187, 188, 188, 191]}, "(0, ζ, 0)": {"ζ = 0": [0, 0, 0, 70, 74, 91, 101, 102, 105, 106, 106, 107, 108, 117, 119, 120, 122, 124, 124, 124, 126, 129, 130, 133, 135, 135, 137, 143, 145, 150, 152, 155, 156, 157, 158, 159, 161, 161, 167, 168, 170, 172, 172, 173, 173, 174, 179, 180, 180, 180, 183, 185, 187, 195], "ζ = 1/2*": [34, 46, 66, 73, 86, 86, 87, 96, 99, 99, 102, 108, 109, 112, 116, 116, 118, 119, 120, 122, 124, 126, 128, 134, 137, 138, 139, 143, 143, 144, 145, 149, 151, 151, 152, 159, 161, 164, 165, 166, 166, 173, 175, 175, 177, 177, 177, 180, 181, 181, 187, 187, 190, 192], "ζ = 1": [11, 54, 78, 79, 80, 83, 87, 97, 102, 103, 106, 108, 110, 111, 112, 112, 113, 122, 123, 126, 128, 130, 133, 134, 134, 134, 138, 140, 144, 147, 151, 152, 156, 156, 157, 162, 162, 165, 165, 165, 168, 168, 170, 172, 176, 177, 182, 186, 186, 186, 187, 188, 188, 191]}, "(0, 0, ζ)": {"ζ = 0": [0, 0, 0, 70, 74, 91, 101, 102, 105, 106, 106, 107, 108, 117, 119, 120, 122, 124, 124, 124, 126, 129, 130, 133, 135, 135, 137, 143, 145, 150, 152, 155, 156, 157, 158, 159, 161, 161, 167, 168, 170, 172, 172, 173, 173, 174, 179, 180, 180, 180, 183, 185, 187, 195], "ζ = 1/4*": [15, 32, 54, 66, 71, 86, 91, 92, 98, 105, 106, 108, 110, 117, 118, 118, 119, 120, 121, 125, 127, 130, 134, 134, 135, 136, 137, 141, 143, 146, 148, 153, 155, 155, 157, 160, 161, 163, 164, 168, 172, 174, 174, 174, 174, 175, 178, 179, 179, 182, 184, 184, 185, 194], "ζ = 1/2": [41, 41, 60, 60, 79, 79, 87, 87, 101, 101, 110, 110, 112, 112, 115, 115, 117, 117, 120, 120, 124, 124, 132, 132, 137, 137, 139, 139, 145, 145, 148, 148, 155, 155, 160, 160, 162, 162, 167, 167, 174, 174, 175, 175, 177, 177, 177, 177, 180, 180, 181, 181, 189, 189]}}, "density_of_states": {"bin_width_cm-1": 10, "percent_of_modes": [0, 0, 0, 1, 1, 1, 2, 3, 4, 5, 7, 8, 10, 9, 8, 8, 11, 11, 10, 2]}, "mean_frequency_cm-1": 137, "mean_frequency_by_element_cm-1": {"Y": 133, "Ge": 141}, "debye_temperature_of_the_mean_frequency_K": 262, "widest_gap_cm-1": 0, "zero_point_energy_meV_per_atom": 25.4, "vibrational_free_energy_meV_per_atom": {"50 K": 25, "100 K": 20, "200 K": -1, "298 K": -34, "600 K": -180, "1000 K": -433}, "vibrational_entropy_J_per_K_mol_atoms": {"50 K": 3.7, "100 K": 13.1, "200 K": 27.6, "298 K": 37.0, "600 K": 54.1, "1000 K": 66.8}, "isochoric_heat_capacity_J_per_K_mol_atoms": {"50 K": 8.6, "100 K": 18.1, "200 K": 22.9, "298 K": 24.0, "600 K": 24.7, "1000 K": 24.9}, "isochoric_specific_heat_at_298_K_J_per_g_K": 0.294, "mean_on_site_force_constant_N_per_m": {"Y": 100, "Ge": 91}, "rms_displacement_along_one_axis_at_298_K_Å": null, "rms_displacement_along_one_axis_at_0_K_Å": null, "rms_displacement_by_axis_at_298_K_Å": null}, "structure": {"cell": {"a": 14.752, "b": 7.704, "c": 7.717}, "sites": [["Y", "4a", 0, 0, 0], ["Y", "16g", 0.139, 0.1712, 0.3335], ["Ge", "8d", 0.203, 0, 0], ["Ge", "8f", 0, 0.1269, 0.6278]], "relaxed_in": "r²SCAN", "starting_structure": "a measured one from the Crystallography Open Database"}, "ground_state": {"method": "r²SCAN", "program": "dft", "energy_above_hull_meV_per_atom": 10, "magnetic_order": "none"}, "notes_on_the_results": {"notes": ["The zone's boundary is listed only where a wave doubles the cell. The softest mode there has 64% of its kinetic energy on Y and 36% on Ge, and moves the atoms mostly along b. Y moves furthest.", "The spectrum has no gap wider than 6 cm⁻¹.", "A mode at Γ or on the zone's boundary is too soft, beside the calculation's noise, to be sure of its frequency or that it's real, so the displacements are unsettled and may be far off, and the sums at 50 to 200 K are less sure than the rest.", "The remaining notes are on the crystal's structure and ground state.", "The crystal's relaxation moved far from the starting structure.", "The crystal's relaxation began in space group Pnma with 36 atoms in the primitive cell, and ended within 0.03 Å of the higher symmetry of space group Cmce."]}, "run_times": {"this_property": ["r²SCAN single point, 83 runs: from 29 s (18 atoms, 384 k-points) to 5.5 min (36 atoms, 192 k-points) on 16 vCPUs (AMD EPYC), summing to 1.9 h.", "phonopy, phonon spectrum and thermal properties from given force constants (18 atoms): 2 s on 4 vCPUs (AMD EPYC).", "phonopy, phonon density of states from given force constants (18 atoms): 2 s on 4 vCPUs (AMD EPYC).", "phonopy, phonon dispersion from given force constants (18 atoms): 1 s on 4 vCPUs (AMD EPYC).", "Together these used 31 vCPU-hours."]}}